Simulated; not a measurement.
{"formula": "Bi(AsF6)F2", "space_group": "P2_1/m", "property": "effective masses", "method": {"name": "r²SCAN+rVV10 without spin–orbit coupling or phonons, as the bare bands' conductivity masses, averaged over each edge's carriers at 300 K", "program": "The DFT code and BoltzTraP2 26.3.1"}, "notes": ["A carrier's mass is the harmonic mean over directions.", "The distance to the next band is the least at one k-point, among the states within 0.1 eV of the edge.", "Spin–orbit coupling on its heavy atoms can change the masses markedly.", "Values are capped at 50 mₑ. A heavier mass is only rough, and the interpolation's noise can make it far too light.", "Coordinates of k are in the reciprocal axes of the conventional cell.", "The remaining notes are on the crystal's structure and ground state.", "Without spin–orbit coupling, the gap in r²SCAN+rVV10 of a compound of Pb, Bi or Po can be far wider than the real one, as it is in PbTe and Bi₂Te₃.", "With spin–orbit coupling a gap in r²SCAN+rVV10 is usually too narrow, so it needn't be nearer the real one than the gap without."], "caution": "Some of these results are doubtful; see the notes after them.", "values": {"electron_mass_mₑ": 1.0, "electron_masses_by_direction_mₑ": {"along [101]": 0.86, "along b": 0.92, "at 6° from [10−1]": 1.4}, "electron_density_of_states_mass_mₑ": 1.0, "effective_density_of_conduction_states_at_300_K_per_cm3": 2.6e+19, "conduction_bottom_at": "zone-boundary point k = (0, 0, 0.5)", "distance_to_the_next_conduction_band_eV": 0.57, "hole_mass_mₑ": 5.5, "hole_masses_by_direction_mₑ": {"along b": 2.8, "at 2° from c": 6.1, "at 2° from the normal to the bc plane": "over 50"}, "hole_density_of_states_mass_mₑ": 5.9, "effective_density_of_valence_states_at_300_K_per_cm3": 3.6e+20, "valence_top_at": "Γ", "distance_to_the_next_valence_band_eV": 0.65}, "structure": {"cell": {"a": 6.551, "b": 6.007, "c": 7.313, "beta": 109.21}, "sites": [["Bi", "2e", 0.0886, 0.25, 0.4008], ["As", "2e", 0.6837, 0.25, 0.8147], ["F", "2e", 0.4809, 0.25, 0.91], ["F", "2e", 0.5051, 0.25, 0.575], ["F", "2e", 0.8786, 0.25, 0.048], ["F", "2e", 0.9002, 0.25, 0.7224], ["F", "4f", 0.1824, 0.5163, 0.626], ["F", "4f", 0.3067, 0.0383, 0.1907]], "relaxed_in": "r²SCAN+rVV10", "starting_structure": "a guess, made by putting other elements into another crystal's structure, and relaxing or resizing it with learned potentials"}, "ground_state": {"method": "r²SCAN+rVV10", "program": "dft", "energy_above_hull_meV_per_atom": 0, "magnetic_order": "none"}, "notes_on_the_results": {"notes": ["Holes, whose edge lies at Γ: 2.77 mₑ along b, 6.10 at 2° from c and 51 at 2° from the normal to the bc plane, with a harmonic mean of 5.51. Their density-of-states mass, with all bands and valleys, is 5.90 mₑ. At the edge's own wavevector, the next band lies 0.99 eV lower. Among the states within 0.1 eV of the edge, that vertical distance falls to about 0.65 eV."], "on_the_method": {"known_error": "We have no test on bands as narrow as its holes', whose masses depend strongly on the functional, and whose real carriers often hop as small polarons."}}, "run_times": {"this_property": ["r²SCAN+rVV10 single point with band energies, 5 runs (20 atoms, 36 k-points): from 10 s (bands at 63 k-points) to 20 s (bands at 283 k-points) on 16 vCPUs (AMD EPYC), summing to 82 s.", "BoltzTraP2, band interpolation and Boltzmann transport (20 atoms, 3 bands, 573 irreducible k-points): 6 s on 4 vCPUs (AMD EPYC).", "Together these used 22 vCPU-minutes."]}}